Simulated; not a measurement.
{"formula": "PuPd6Hg", "space_group": "P4/mmm", "property": "plasma frequency and Fermi velocity", "method": {"name": "r²SCAN", "program": "The DFT code and BoltzTraP2 26.3.1", "known_error": "In our tests on 28 metals, its plasma frequencies missed the measured ones by 13% in the median and were mostly too high, most of all in the magnets Fe and FeSn, at 1.7 and 2.6 times the measured."}, "notes": ["BoltzTraP2 interpolated the bands from 2256 irreducible k-points. The sums over the Fermi surface are at 300 K, without spin–orbit coupling, averaged over magnetic domains. The plasma frequency is Drude's, unscreened. All electrons are taken to have one mean free path λ, which isn't calculated. Correlations that make electrons heavier are left out.", "In reality an actinide's 5f bands are much changed by spin–orbit coupling and by correlation, which are left out, so these figures are only a rough guide wherever those bands reach the Fermi level.", "These are the figures of the magnetic order that is given, and can change much with that order.", "The remaining notes are on the crystal's structure and ground state.", "A partly filled 5f shell has several states in r²SCAN, and a calculation can end in one that is up to 0.1 eV per atom above the lowest, with another gap and another ranking of the magnetic orders. In our tests, r²SCAN's volumes for metals with moments on plutonium ran from 6% too small to 10% too large.", "The ground state's moments on plutonium are the spins alone, without the orbital moments that spin–orbit coupling brings. The real moments on plutonium, and their order, may be quite different, and in many such metals they vanish.", "DFT can miss strong correlation in the 5f bands of plutonium, so the real states at the Fermi level may be quite different.", "r²SCAN can give a metal moments that are too large, or that the real one lacks, and can choose the wrong order."], "caution": "The crystal's structure or ground state is in some doubt; see the notes after the results.", "values": {"plasma_frequency_eV": 3.71, "rms_fermi_velocity_1e5_m_per_s": 5.19, "resistivity_times_mean_free_path_1e-16_ohm_m2": 19.8, "lowest_plasma_frequency_eV": 2.93, "highest_plasma_frequency_eV": 4.05, "resistivity_times_mean_free_path_along_best_axis_1e-16_ohm_m2": 16.8, "resistivity_times_mean_free_path_along_worst_axis_1e-16_ohm_m2": 30.9}, "structure": {"cell": {"a": 4.074, "c": 8.102}, "sites": [["Pu", "1a", 0, 0, 0], ["Pd", "1c", 0.5, 0.5, 0], ["Pd", "1d", 0.5, 0.5, 0.5], ["Pd", "4i", 0, 0.5, 0.2482], ["Hg", "1b", 0, 0, 0.5]], "relaxed_in": "r²SCAN", "starting_structure": "a calculated one from the Open Quantum Materials Database"}, "ground_state": {"method": "r²SCAN", "program": "dft", "energy_above_hull_meV_per_atom": 0, "magnetic_order": "antiferromagnetic", "kind_of_order_is_decided_in_this_method": false}, "notes_on_the_results": {"notes": ["The plasma frequency is 4.05 eV in the ab plane and 2.93 along c, with a root mean square of 3.71. On their own k-mesh, these sums have 0.33 states per eV and atom at the Fermi level.", "The resistivity times λ is 16.8 × 10⁻¹⁶ Ω m² in the ab plane and 30.9 along c, with a harmonic mean of 19.8.", "The remaining notes are on the crystal's structure and ground state.", "Its orders lie further apart than couplings of spins could put them, mostly by their fillings of the 5f orbitals, so the order is in doubt."]}, "run_times": {"this_property": ["r²SCAN single point with band energies, 24 runs (16 atoms, 324 k-points, spin-polarised): from 64 s (bands at 160 k-points) to 9.3 min (bands at 282 k-points) on 16 vCPUs, summing to 65 min.", "BoltzTraP2, band interpolation and Boltzmann transport, 5 runs (16 atoms): from 5 s (20 bands, 56 irreducible k-points) to 42 s (22 bands, 2,256 irreducible k-points) on 4 vCPUs (AMD EPYC), summing to 74 s.", "Together these used 17 vCPU-hours."]}}